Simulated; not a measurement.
{"formula": "LiNbO3", "space_group": "P4mm", "property": "electric field gradients and quadrupole couplings", "method": {"name": "r²SCAN", "program": "dft", "known_error": "In our tests on 74 crystals, 83 quadrupole couplings of various elements lay typically 10% from the measured ones, and within 25% four times in five, though small ones can be far off."}, "notes": ["The gradients are for atoms at rest. Vzz is the tensor's principal value of largest size. A coupling is the size of eQVzz/h, for the isotope's tabulated quadrupole moment Q (Stone, IAEA, INDC(NDS)-0833, 2021). A site's number counts its element's sites in the structure's order.", "The remaining notes are on the crystal's structure and ground state.", "The gap in r²SCAN is typically 20 to 30% too narrow, by our tests."], "structure": {"cell": {"a": 3.896, "c": 4.136}, "sites": [["Li", "1a", 0, 0, 0], ["Nb", "1b", 0.5, 0.5, 0.2697], ["O", "1b", 0.5, 0.5, 0.6995], ["O", "2c", 0.5, 0, 0.1786]], "relaxed_in": "r²SCAN", "starting_structure": "a calculated one from the Open Quantum Materials Database"}, "values": {"sites": {"Li": {"Vzz_1e21_V_per_m2": 0.22, "asymmetry": 0.0, "isotope": "7Li", "quadrupole_coupling_size_MHz": 0.21, "highest_NQR_line_MHz": 0.105}, "Nb": {"Vzz_1e21_V_per_m2": 3.66, "asymmetry": 0.0, "Vzz_axis": "along c (towards a neighbouring O)", "isotope": "93Nb", "quadrupole_coupling_size_MHz": 28.3, "highest_NQR_line_MHz": 4.72}, "O1": {"Vzz_1e21_V_per_m2": -0.69, "asymmetry": 0.0, "isotope": "17O", "quadrupole_coupling_size_MHz": 0.424, "highest_NQR_line_MHz": 0.127}, "O2": {"Vzz_1e21_V_per_m2": -3.28, "asymmetry": 0.69, "isotope": "17O", "quadrupole_coupling_size_MHz": 2.03, "highest_NQR_line_MHz": 0.565}}}, "measured": ["Measured on LiNbO3 (R3c): quadrupole coupling 0.0552 MHz (for Li, for ⁷Li).", "Measured on LiNbO3 (R3c): quadrupole coupling 22.02 MHz (for Nb, for ⁹³Nb)."], "ground_state": {"method": "r²SCAN", "program": "dft", "energy_above_hull_meV_per_atom": 86, "magnetic_order": "none"}, "notes_on_the_results": {"notes": ["By Löwdin's projections, Nb's d orbitals hold 3.08 electrons, and dxy + dx²−y² − (dxz + dyz)/2 − dz² is −0.17, with z along the axis of Vzz. These counts move charge from anions to cations, so they compare only between sites with like neighbours, and to about 0.03 electron. A positive imbalance makes Vzz more positive, but uneven p orbitals, which aren't counted, often outweigh it.", "The remaining notes are on the crystal's structure and ground state.", "The crystal lies 86 meV per atom above another structure of this formula, a measured one (COD 2101175) in space group R3c."]}, "run_times": {"this_property": ["r²SCAN single point with electric field gradients (5 atoms, 588 k-points): 7 s on 4 vCPUs (Intel Xeon).", "r²SCAN single point (5 atoms, 588 k-points): 6 s on 4 vCPUs (Intel Xeon).", "Together these used 52 vCPU-seconds."]}}